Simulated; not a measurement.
{"formula": "AlPS4", "space_group": "P222", "property": "Seebeck coefficient against doping and temperature", "of": {"carriers": "holes"}, "method": {"name": "Boltzmann equation at a constant relaxation time, on r²SCAN's bands with spin–orbit coupling and without rVV10", "program": "The DFT code and BoltzTraP2 26.3.1", "known_error": "In our only tests with gaps over 1 eV in r²SCAN, on three oxides and TiCoSb, whose gaps reach 2.2 eV, it fell short of all 14 measured coefficients, typically by a third. Our checks add no k-points between the lines that a note describes, so a value can occasionally be off by several times what they show, above all where many bands cross near an edge, as in a supercell."}, "notes": ["Each mass is that of one parabolic band with as many holes and the same conductivity or Seebeck coefficient.", "While one sign of carrier conducts, the coefficient depends on how the relaxation time changes with energy, and not on its length. The second set of values has scattering in proportion to the density of states, which in doped crystals missed measurements by more, nearly always falling short, and sometimes had the wrong sign.", "The highest power factor is sought among the dopings of 10¹⁷ to 10²¹ per cm³ that give the coefficient the carriers' own sign, and leave the Fermi level within 0.5 eV of the gap.", "Doping only moves the Fermi level in the static crystal's bands, which is crude at 10²¹ per cm³. Phonon drag and polarons are left out, and whether the crystal can be so doped or so heated isn't calculated.", "The remaining notes are on the crystal's structure and ground state.", "A real form can lie above another if it is made at high pressure or temperature. DFT can also misrank two forms, as r²SCAN puts rutile above anatase, and hcp Co above bcc.", "The gap in r²SCAN+rVV10 is typically 20 to 30% too narrow, by our tests."], "caution": "Some of these results are doubtful; see the notes after them.", "structure": {"cell": {"a": 5.639, "b": 5.643, "c": 9.51}, "sites": [["Al", "1a", 0, 0, 0], ["Al", "1f", 0.5, 0, 0.5], ["P", "1b", 0.5, 0, 0], ["P", "1h", 0.5, 0.5, 0.5], ["S", "4u", 0.275, 0.2076, 0.8816], ["S", "4u", 0.2889, 0.2761, 0.3838]], "relaxed_in": "r²SCAN+rVV10", "starting_structure": "a measured one from the Crystallography Open Database"}, "values": {"net_doping_per_cm3": [1e+18, 1e+19, 1e+20, 1e+21], "seebeck_coefficient_microvolt_per_K": {"300 K": [573, 376, 190, 52], "600 K": [664, 466, 271, 102], "900 K": [712, 514, 317, 132]}, "seebeck_coefficient_with_scattering_by_density_of_states_microvolt_per_K": {"300 K": [514, 318, 139, 16], "600 K": [608, 411, 218, 49], "900 K": [658, 460, 264, 81]}, "seebeck_coefficient_by_axis_microvolt_per_K": {"a": {"300 K": [580, 384, 198, 58], "600 K": [673, 475, 280, 108], "900 K": [719, 521, 324, 136]}, "b": {"300 K": [582, 384, 197, 47], "600 K": [666, 468, 272, 97], "900 K": [711, 513, 316, 130]}, "c": {"300 K": [521, 322, 127, 3], "600 K": [588, 390, 193, 48], "900 K": [644, 446, 250, 91]}}, "conductivity_over_relaxation_time_1e18_per_ohm_m_s": {"300 K": [0.014, 0.14, 1.4, 10], "600 K": [0.012, 0.12, 1.1, 9.2], "900 K": [0.0098, 0.097, 0.95, 7.9]}, "conductivity_over_relaxation_time_by_axis_1e18_per_ohm_m_s": {"a": {"300 K": [0.023, 0.23, 2.2, 18], "600 K": [0.02, 0.2, 2.0, 17], "900 K": [0.017, 0.17, 1.7, 15]}, "b": {"300 K": [0.015, 0.15, 1.4, 11], "600 K": [0.013, 0.13, 1.2, 9.9], "900 K": [0.01, 0.1, 1.0, 8.5]}, "c": {"300 K": [0.0059, 0.057, 0.46, 0.79], "600 K": [0.0028, 0.028, 0.24, 0.87], "900 K": [0.0016, 0.016, 0.15, 0.79]}}, "fermi_level_below_the_valence_band_top_eV": {"300 K": [-0.11, -0.05, 0.02, 0.17], "600 K": [-0.28, -0.16, -0.03, 0.14], "900 K": [-0.47, -0.29, -0.11, 0.11]}, "conductivity_mass_in_electron_masses": {"300 K": [1.9, 2.0, 2.1, 2.8], "600 K": [2.4, 2.4, 2.5, 3.1], "900 K": [2.9, 2.9, 3.0, 3.5]}, "seebeck_mass_in_electron_masses": {"300 K": [1.8, 1.9, 1.9, 1.8], "600 K": [1.9, 1.9, 1.9, 1.9], "900 K": [1.8, 1.8, 1.8, 1.7]}, "highest_power_factor_over_relaxation_time_1e10_W_per_m_K2_s": {"300 K": 5.2, "600 K": 11, "900 K": 15}, "doping_at_that_power_factor_per_cm3": {"300 K": 2e+20, "600 K": 4e+20, "900 K": 6e+20}, "seebeck_coefficient_at_that_power_factor_microvolt_per_K": {"300 K": 148, "600 K": 160, "900 K": 176}, "gap_of_these_bands_eV": 2.89}, "ground_state": {"method": "r²SCAN+rVV10", "program": "dft", "energy_above_hull_meV_per_atom": 23, "magnetic_order": "none"}, "notes_on_the_results": {"notes": ["The bands have a gap of 2.89 eV, against a gap of 2.89 eV without spin–orbit coupling.", "Within 0.3 eV of their top, the valence bands have maxima at the zone-boundary point k = (0.5, 0, 0) (one valley) and at the zone-boundary point k = (0, 0.5, 0) (one valley, 0.21 eV lower). Here k is in the reciprocal axes of the conventional cell. Valleys with a barrier of under 15 meV between them count as one. Where two bands cross, the interpolation can make the crossing look like a valley.", "The sums count the calculated bands' states within 1.2 eV of the band edges, with BoltzTraP2's limit on the Fermi function's argument (fd._FD_XMAX) set to 60. For the second set, our script finds the mean squared velocity at each energy in bins of 0.005 meV, on up to eight randomly shifted k-meshes.", "BoltzTraP2 interpolated the bands from 321 k-points that symmetry leaves distinct, and misses further points near the edges by about 1 meV. The crystal's lattice planes lie up to 9.5 Å apart, so each k-point near a band edge was put on a line of 12 across the zone, at right angles to those planes. As a check, the sums were repeated with lines of half as many, and with a Fourier series that is smoother from one line to the next, each time with other random shifts. That changes the given tables of Seebeck coefficients and conductivities by 1% or less, with a coefficient's size taken as at least 86 μV/K and at most 500.", "The values without an axis are for grains of all orientations side by side. It can conduct under 5% as well along c as it does at best, so the coefficient there is of little use.", "The remaining notes are on the crystal's structure and ground state.", "Its volume ends 5% larger than in the measured structure from which it began, which is beyond the usual error.", "The crystal lies 23 meV per atom above another structure of this formula, one built by analogy with a form of GaPS₄, in space group P2_1/c."]}, "run_times": {"this_property": ["r²SCAN single point, 2 runs (12 atoms): 9 s (36 k-points) and 13 s (120 k-points) on 4 vCPUs (AMD EPYC).", "r²SCAN single point with band energies (12 atoms, 36 k-points, bands at 74 k-points): 8 s on 16 vCPUs (AMD EPYC).", "r²SCAN single point with band energies (12 atoms, 36 k-points, bands at 22 k-points): 13 s on 4 vCPUs (AMD EPYC).", "r²SCAN+SOC single point with band energies, 3 runs (12 atoms, 36 k-points): from 10 s (bands at 14 k-points) to 22 s (bands at 129 k-points) on 16 vCPUs (AMD EPYC), summing to 46 s.", "r²SCAN+SOC single point with band energies (12 atoms, 36 k-points, bands at 190 k-points): 2.1 min on 16 vCPUs (Intel Xeon).", "BoltzTraP2, band interpolation and Boltzmann transport, 3 runs (12 atoms, 26 bands): from 25 s (321 irreducible k-points) to 31 s (174 irreducible k-points) on 4 vCPUs (AMD EPYC), summing to 85 s.", "BoltzTraP2, band interpolation and search for valleys (12 atoms, 26 bands, 137 irreducible k-points): 2 s on 4 vCPUs (Intel Xeon).", "Together these used 56 vCPU-minutes."]}}